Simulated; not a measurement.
{"formula": "BaMgMnS3", "space_group": "Cmcm", "property": "altermagnetism and spin splitting", "method": {"name": "r²SCAN", "program": "dft", "known_error": "Its classing of a given order agreed with a second analysis for all 137 antiferromagnets in our tests, so it is as sure as the calculated order and structure."}, "notes": ["In the calculated order, spins are opposed in all of the Mn–Mn pairs at 4.04 Å and in none at 4.99 Å. The real crystal's pattern can be another.", "The remaining notes are on the crystal's structure and ground state.", "r²SCAN can choose the wrong magnetic order, or give one to a crystal that really has none."], "caution": "The crystal's structure or ground state is in some doubt; see the notes after the results.", "values": {"is_altermagnet": false, "largest_spin_moment_within_a_sphere_μB": 4.0}, "structure": {"cell": {"a": 4.037, "b": 13.673, "c": 9.859}, "sites": [["Ba", "4c", 0, 0.2517, 0.25], ["Mg", "4a", 0, 0, 0], ["Mn", "4c", 0, 0.5276, 0.25], ["S", "4c", 0, 0.9345, 0.25], ["S", "8f", 0, 0.3733, 0.5555]], "relaxed_in": "r²SCAN", "starting_structure": "a calculated one from the Open Quantum Materials Database"}, "ground_state": {"method": "r²SCAN", "program": "dft", "energy_above_hull_meV_per_atom": 51, "magnetic_order": "antiferromagnetic"}, "notes_on_the_results": {"notes": ["It isn't an altermagnet, since a translation takes one spin's atoms to the other's, which makes the two spins' bands the same at every k-point. None of the orders that were searched is one.", "The remaining notes are on the crystal's structure and ground state.", "Without a U, the gap in r²SCAN of a compound with moments on an open d shell can be several times too narrow."]}}